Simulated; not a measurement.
{"formula": "Ni3CrTe4", "space_group": "P-43m", "property": "magnetic ground state among collinear orders", "method": {"name": "r²SCAN", "program": "dft", "known_error": "On metals of V to Ni other than oxides and halides in our tests, it told rightly whether a magnet has a net moment or is an antiferromagnet in 82 of 96, made strong magnets' net moments 14% too large on average, and gave moments to 13 of 22 that have no magnetic order. Its competing phases and elements may have used any of our builds. Put on one zero, their energies agreed within 0.13 meV per atom in nine of ten, but about one magnetic run in fifty ended in another state."}, "notes": ["The moments are spins alone, and a site's is that within a sphere whose radius is about 0.4 of its atom's shortest bond.", "The values with spin–orbit coupling rest on a further run, with no atom moved and the spins started along c. All the others leave it out.", "Plain r²SCAN's moments in the antiferromagnetic metals that we tested were about right where the measured ones are large, but 1 to 2 μB too high where those are about 2 μB or less. Plain r²SCAN also gives moments, small or large, to many metals that have no magnetic order."], "caution": "Some of these results are doubtful; see the notes after them.", "structure": {"cell": {"a": 5.666}, "sites": [["Ni", "3c", 0, 0.5, 0.5], ["Cr", "1b", 0.5, 0.5, 0.5], ["Te", "4e", 0.2369, 0.2369, 0.2369]], "relaxed_in": "r²SCAN", "starting_structure": "a calculated one, made by putting other elements into a structure from the Materials Project or the Crystallography Open Database and relaxing it with the learned potential PET-OMat"}, "values": {"magnetic_order": "antiferromagnetic", "kind_of_order_is_decided_in_this_method": true, "net_moment_μB_per_formula_unit": 0.0, "site_moments_μB": {"Ni": [0.34, -0.34, 0.0], "Cr": [2.72, -2.72], "Te": [0.08, -0.08]}, "with_spin_orbit": {"sizes_of_spin_moments_μB": {"Ni": {"from": 0.0, "to": 0.38}, "Cr": 2.73}}, "without_it_on_the_same_k_points": {"sizes_of_spin_moments_μB": {"Ni": {"from": 0.0, "to": 0.38}, "Cr": 2.72}}, "list_of_orders": [{"order": "the ground state's order (spins opposed in 1/3 of the Cr–Cr pairs at 5.67 Å)", "energy_meV_per_magnetic_atom": -18.7}, {"order": "parallel spins on Cr with Ni opposed", "energy_meV_per_magnetic_atom": 0}, {"order": "spins opposed in 2/3 of the Cr–Cr pairs at 5.67 Å", "energy_meV_per_magnetic_atom": 3.0}, {"order": "spins opposed in all of the Cr–Cr pairs at 5.67 Å", "energy_meV_per_magnetic_atom": 47}]}, "ground_state": {"method": "r²SCAN", "program": "dft", "energy_above_hull_meV_per_atom": 100}, "notes_on_the_results": {"notes": ["By their coarse meshes of k-points, the list's energies can be several meV off.", "Spins are opposed in 1/3 of the Cr–Cr pairs at 5.67 Å and in 2/3 at 8.01 Å. The spins form alternating (100) layers, 5.7 Å apart.", "This is the lowest state found from 16 collinear starts. The list's distances and energies, per Cr, are from rougher runs with fewer k-points, on the structure relaxed from parallel spins. With the two compared states relaxed and with the full k-points, this state lies 11.5 meV per Cr below parallel spins. The list leaves out the state without moments, which lies at +563.", "In its magnetic order, a distortion strains the crystal by up to 1.2%, which is averaged out in the structure that is given."]}}